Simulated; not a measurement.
{"formula": "BP", "crystal": "BP", "space_group": "F-43m", "property": "how much a point defect lowers the lattice thermal conductivity", "of": {"defect": "Co on B's site", "site": "4a (0, 0, 0)", "charge": 0, "unpaired_electrons": 2, "masses_amu": {"Co": 58.9, "B": 10.8}, "1e20_per_cm3_as_percent_of_the_atoms": 0.12}, "method": {"programs": "VASP 6.6.1, with our own scripts for the relaxations and force constants", "steps": ["The defect's spin and starting structure were taken from a separate search of ours in VASP, among several structures. By that search's energies in r²SCAN, set against HSE06's band edges, this is its stable charge for Fermi levels from 0.58 to 1.22 eV above the valence-band top, in a gap of 1.96 eV.", "The aim was to relax it in r²SCAN in supercells of 64 and 216 sites, and in HSE06 and PBEsol in 64, and to take its force constants from moving the nearby atoms by ±0.02 Å, for its scattering of phonons. The runs have a cutoff of 420 eV and one k-point, away from Γ, but for r²SCAN's relaxation in the small supercell, which has 4 symmetric ones."], "sites_in_the_supercells": {"small": 64, "large": 216}}, "no_result": "Its force constants in r²SCAN, in the small supercell, leave one distortion unstable, but relaxing along that gained under 1 meV. So either its well is too flat for these force constants to resolve, or the single k-point has softened it, and no harmonic scattering rates can be given.", "structure": {"host": {"cell_in_Å": {"r²SCAN": {"a": 4.532}, "HSE06": {"a": 4.516}, "PBEsol": {"a": 4.521}}, "sites_in_r²SCAN": [["B", "4a", 0.0, 0.0, 0.0], ["P", "4c", 0.25, 0.25, 0.25]], "starting_structure": "a measured one from the Crystallography Open Database"}}, "run_times": ["r²SCAN relaxation in VASP, 2 runs (64 atoms): 411 to 898 s each on 32 vCPUs (Intel Xeon).", "r²SCAN relaxation in VASP, 2 runs (64 atoms): 64 to 77 s each on 16 vCPUs (Intel Xeon).", "r²SCAN force constants in VASP, 2 runs (64 atoms): 246 to 2,122 s each on 16 vCPUs (Intel Xeon).", "the change in the force constants, and the supercell's stability, 2 runs: 2 s each on 4 vCPUs (AMD EPYC)."]}